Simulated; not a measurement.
{"formula": "Y2Sc3", "space_group": "R-3m", "property": "optical response and colour of a metal", "method": {"name": "r²SCAN", "program": "dft", "known_error": "In our tests on 21 metals, its reflectance near 633 nm missed the measured one by 4 percentage points in the median, but by 19 to 28 in copper, TiN and AuAl₂, and in an earlier test by 38 in VN."}, "notes": ["The spectrum is that of independent particles, without local fields or spin–orbit coupling. The free electrons' damping isn't calculated, but taken as 0.1 eV. The transitions between bands are smeared by 0.1 eV, and their lifetimes, which would smooth peaks and dips, are left out.", "A reflectance is a flat surface's at normal incidence, and the colour is that of its mirror reflection in daylight. They and ε are means over polarisations. The film is free-standing and has that mean ε, and the sunlight is AM1.5G. The sphere is far smaller than the wavelength, and a value for a range is a mean over photon energy. The dip is the lowest clear local minimum from 390 to 750 nm, and its place is only rough.", "These are the figures of the magnetic order that is given, and can change much with that order. The plasma energy and colour can be far off if the moments are false.", "The lowest plasmon is taken as the first energy at which ε₁ rises through zero with an ε₂ under 2, or under 5 if that zero is sharp. The strongest peak of energy loss can lie far higher. Over 8 eV ε₁ often grazes zero, so the plasmon can be many eV wide, and another zero could have counted. Its energy hasn't been tested against measurement.", "The remaining notes are on the crystal's structure and ground state.", "r²SCAN can give a metal moments that are too large, or that the real one lacks, and can choose the wrong order."], "structure": {"cell": {"a": 3.432, "c": 42.138}, "sites": [["Y", "6c", 0, 0, 0.2028], ["Sc", "3a", 0, 0, 0], ["Sc", "6c", 0, 0, 0.3966]], "relaxed_in": "r²SCAN", "starting_structure": "a calculated one from the Alexandria database"}, "values": {"unscreened_plasma_energy_of_free_electrons_eV": 2.64, "least_unscreened_plasma_energy_over_polarisations_eV": 2.54, "polarisation_of_plasmon_and_onset": "none, as they are those of the mean ε", "lowest_plasmon_eV": 12.37, "interband_onset_eV": null, "reflectance_percent": {"450 nm": 45, "550 nm": 48, "633 nm": 51, "650 nm": 52}, "permittivity_at_633_nm": {"ε1": -1.8, "ε2": 14}, "dip_in_reflectance": {"wavelength_nm": 410, "reflectance_percent": 43}, "interband_ε2": {"0.5 eV": 49, "0.75 eV": 32, "1 eV": 28, "1.25 eV": 23, "1.5 eV": 19, "2 eV": 14, "3 eV": 10, "5 eV": 2.8}, "plasmonic_quality_−ε1/ε2_at_633_nm": 0.13, "colour_CIELAB": {"L*": 75, "a*": 2, "b*": 4, "C*": 4}, "sunlight_absorbed_by_an_opaque_piece_percent": 47, "daylight_through_a_10_nm_film_percent": 35, "width_of_hyperbolic_range_eV": 0.0, "absorption_of_a_small_sphere_in_water_um2_per_um3": {"400 to 700 nm": 22, "700 to 1350 nm": 6.7}, "mean_interband_ε2_from_800_to_2500_nm": 29}, "ground_state": {"method": "r²SCAN", "program": "dft", "energy_above_hull_meV_per_atom": 97, "magnetic_order": "ferromagnetic"}, "notes_on_the_results": {"notes": ["The free electrons' plasma energy is 2.64 eV (2.7 across c and 2.5 along c). The mean ε₁ first rises through zero at 5.42 eV, but with an ε₂ of 3.3 that is too damped to count as a plasmon. With such a loss a zero counts only if its width is under a fifth of its energy, and this one's width is 4.14 eV. The lowest zero that is sharp, or has little loss, is the plasmon at 12.37 eV.", "Up to 8 eV, the mean ε₂ of the transitions between bands has local peaks of 4.1 at 5.8 eV and 4.6 at 6.8 eV. It is already over 1 at 0.3 eV, the lowest energy that is looked at, so no onset is given. A clear window, in which it stays under 1 just above the plasmon, is looked for only where the plasmon lies under 5 eV.", "At 633 nm, depending on the polarisation, it reflects 50% across c and 52% along c, a contrast of 2 points.", "Between 0.5 and 5 eV, a small sphere of it in water absorbs with its most prominent peak at 4.80 eV, where its cross-section for each volume is 129 μm² per μm³ and ε is −2.1 + 3.2i for the polarisation that absorbs most. The sphere's plasmon needs ε₁ near −3.5 and a small ε₂.", "From 5.61 eV to 6.78 eV, ε₁ is negative for one polarisation and positive for another, and that is the widest of several such stretches. But to count as hyperbolic it has to be larger in size than ε₂ in both, and no such range is 0.05 eV wide. Within that stretch it comes nearest at 6.36 eV, where ε is −0.99 + 3.1i across c and 0.74 + 3.6i along c."]}, "run_times": {"this_property": ["r²SCAN single point with independent-particle optics (5 atoms, 784 k-points, 97 bands, k·p interpolation between the k-points, spin-polarised): 5.0 min on 4 vCPUs (Intel Xeon)."]}}